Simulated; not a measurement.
{"formula": "PtSe2", "space_group": "P-3m1", "property": "the gap and the moments in HISS, a hybrid with two range separations", "method": {"name": "a middle-range hybrid, starting from the crystal as relaxed in r²SCAN+rVV10", "program": "dft", "run_in": "HISS", "in_general": "HISS has exact exchange only at middle range (Lucero et al., 2012). Spin–orbit coupling and zero-point motion are left out. Allowing for those, in our tests it usually beat HSE06 in main-group semiconductors above 1.5 eV (tetrahedral ones mostly within 0.3), copper and silver halides, and wide-gap ionic crystals, though there it stays too narrow. Narrower gaps were too wide, and transition-metal oxides' by up to 3 eV. The DFT code gives the levels and the moments, and our own scripts find the band edges among them.", "caveats": ["The authors of HISS fitted its three parameters partly to the band gaps of a small set of solids, and this crystal may have been among them."]}, "notes": ["The DFT code calculated the crystal as relaxed in r²SCAN+rVV10, with no atom moved, in HISS, which has exact exchange only at middle range, on PBE: at most 36%, where two electrons are 0.8 Å apart, and none where they meet or are far apart."], "structure": {"cell": {"a": 3.729, "c": 5.271}, "sites": [["Pt", "1a", 0, 0, 0], ["Se", "2d", "1/3", "2/3", 0.2464]], "relaxed_in": "r²SCAN+rVV10", "starting_structure": "a measured one from the Crystallography Open Database"}, "values": {"band_gap_by_HISS_in_eV": 0.16, "excess_of_the_least_direct_gap_over_the_band_gap_by_HISS_in_eV": 0.89}, "notes_on_the_results": {"notes": ["Band gap (HISS): 0.16 eV, indirect, from Γ to a point near k = (0, 0.29, 0.3). The least direct gap is 1.05 eV, at a point near k = (0, 0.26, 0.28). Here k is in the reciprocal axes of the conventional cell.", "Band gap (r²SCAN+rVV10): none, as the valence and conduction bands overlap, by at least 0.22 eV. The density of states at the Fermi level, averaged over about 0.1 eV, is 0.08 per eV per atom."]}, "run_times": {"this_calculation": ["HISS single point with band energies, 3 runs (3 atoms, 245 k-points): from 29 s (bands at 5 k-points) to 50 s (bands at 15 k-points) on 16 vCPUs, summing to 2.0 min.", "HISS single point (3 atoms, 245 k-points): 10 s on 16 vCPUs (AMD EPYC).", "Together these used 35 vCPU-minutes."]}}